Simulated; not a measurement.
{"formula": "SmScO3", "space_group": "Pnma", "property": "relaxed structure and ground state", "method": {"name": "optB86b-vdW", "program": "VASP 6.6.1", "in_general": "The crystal is relaxed with density functional theory in VASP, a plane-wave PAW code, using optB86b-vdW, a nonlocal van der Waals functional, with spin. DFT starts from a learned potential's guess (PET-MAD or PET-OMat) where that lies near the starting structure, and from the starting structure too where the guess goes far. A few collinear magnetic orders are tried wherever a moment survives, and the relaxation keeps the starting symmetry unless such an order lowers it. All this is at 0 K, for perfectly ordered crystals, without zero-point energy, spin–orbit coupling or a Hubbard U. VASP gives the energies, forces and stresses, and our own optimiser moves the atoms and the cell, with the stress corrected for the finite cutoff.", "caveats": ["Holding 4f in the core can leave false steps in formation energy against La and Lu, which keep it in the valence. We haven't measured them in optB86b-vdW. A frozen 4f shell overstates the lanthanides' contraction. In our r²SCAN tests against measured cells, insulators' volumes were typically 2% too large with Pr or Nd and 1 to 2% too small with Dy to Tm, against 0.5% too large with Y, La or Lu.", "Our PAW files hold the 4f electrons of Sm in the core, as those of a trivalent ion, so its 4f moments and levels are left out unless a method treats that shell by name."]}, "notes": ["Sm is calculated as trivalent, with its 4f electrons held in the core, so their moment and levels are left out.", "Holding 4f in the core can leave false steps in formation energy against La and Lu, which keep it in the valence. We haven't measured them in optB86b-vdW. A frozen 4f shell overstates the lanthanides' contraction. In our r²SCAN tests against measured cells, insulators' volumes were typically 2% too large with Pr or Nd and 1 to 2% too small with Dy to Tm, against 0.5% too large with Y, La or Lu."], "values": {"volume_Å3_per_atom": 12.66, "density_g_per_cm3": 6.38, "formation_energy_eV_per_atom": -3.729, "band_gap_eV": 4.43, "least_direct_gap_eV": 4.43, "magnetic_order_without_4f_moments": "none"}, "structure": {"cell": {"a": 5.777, "b": 7.956, "c": 5.511}, "sites": [["Sm", "4c", 0.0608, 0.25, 0.4827], ["Sc", "4a", 0, 0, 0], ["O", "4c", 0.4549, 0.25, 0.6162], ["O", "8d", 0.197, 0.5608, 0.6948]], "relaxed_in": "optB86b-vdW", "starting_structure": "a measured one from the Crystallography Open Database", "before_relaxation": {"space_group": "Pnma", "cell": {"a": 5.762, "b": 7.967, "c": 5.534}, "sites": [["Sm", "4c", 0.0569, 0.25, 0.4854], ["Sc", "4a", 0, 0, 0], ["O", "4c", 0.4512, 0.25, 0.6118], ["O", "8d", 0.1944, 0.5606, 0.6986]]}}, "measured": ["Measured at an unlisted temperature: a = 5.762 Å, b = 7.967 Å and c = 5.534 Å (Liferovich and Mitchell, Journal of Solid State Chemistry 177, 2188, 2004; COD 1532830). The relaxed volume is 0.3% smaller. In the measured cell, the relaxed fractional coordinates put every atom within 0.04 Å of its measured place."], "notes_on_the_results": {"notes": ["Relaxed SmScO₃: space group Pnma, 20 atoms in the primitive cell, 12.66 Å³ per atom, 6.38 g/cm³", "Neighbours: Sm has 8 O at 2.29 to 2.85 Å [1 more O at 3.36 Å]. Sc has 6 O (2 at 2.09 and 4 at 2.11 Å) [ScO₆ octahedron]. O1 has 2 Sc at 2.11 Å and 2 Sm at 2.29 and 2.39 Å. O2 has 2 Sc at 2.09 and 2.11 Å (144° apart) and 3 Sm (1 at 2.33, 1 at 2.60 and 1 at 2.85 Å). The shortest Sm–Sc distance is 3.23 Å, Sm–Sm 3.86 Å and Sc–Sc 3.98 Å.", "Formation energy: −3.729 eV per atom, from rhombohedral Sm (space group R-3m), hcp Sc (space group P6_3/mmc) and O₂ molecules.", "Magnetism: no moments survive from a start with parallel spins. Sm's 4f moment is left out, since its 4f electrons are held in the core.", "Band gap (optB86b-vdW): 4.43 eV, direct, at Γ."]}, "run_times": {"this_calculation": ["VASP, optB86b-vdW single point, 2 runs (20 atoms): 65 s (24 k-points, spin-polarised, light settings) and 2.2 min (90 k-points) on 32 vCPUs (AMD EPYC).", "The learned potential PET-OMat, finite-difference Hessian to precondition DFT's relaxation (20 atoms): 12 s on 4 vCPUs (Intel Xeon).", "VASP, optB86b-vdW relaxation (20 atoms, 24 k-points, 3 steps): 3.2 min on 32 vCPUs (AMD EPYC).", "VASP, optB86b-vdW single point with band energies (20 atoms, 36 k-points, bands at 75 k-points): 2.3 min on 32 vCPUs (AMD EPYC).", "Together these used 4.7 vCPU-hours."]}}